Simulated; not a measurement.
{"film": "Al3Ta", "face": "Al₃Ta(110)", "precursor": "TaCl5", "co_reactants": ["Al(CH3)3"], "about": "A calculated cycle of thermal atomic layer deposition (ALD), in growth on one face of the film itself, so it says nothing of nucleation on another material. Its values are calculated, and use a measurement only where they say so. The precursor and the process may never have been tried, and volatility wasn't calculated. * marks an adsorbed species, (g) a gas and (s) a solid. Formulas show which atoms are joined, and no multiple bonds.", "caveat": "In rev-vdW-DF2's tests of this slab with Cl, CO and an adatom, a finer k-mesh than the energies' moved an energy of adsorption by up to 0.01 eV (0.7%), a wider cell (where the site was the same) by 0.01 eV (0.6%), and more held layers by 0.04 eV (2.3%), where the percentages are of those energies' mean size.", "series": ["Thermal ALD on Al₃Ta(110) with Al(CH3)3, in which the metal's precursor changes", "Thermal ALD on Al₃Ta(110) from TaCl5, in which the co-reactant changes", "Thermal ALD from TaCl5 and Al(CH3)3, in which the film or its face changes"], "conditions": "Single Al(CH3)3 units are in equilibrium with larger molecules, which are taken to land as such units with no barrier.", "method": {"slab": "The slab was cut from the crystal at rev-vdW-DF2's lattice (a = 3.846, c = 8.550 Å), and is 8.1 Å thick, with its lowest 57% of atoms held and Al outermost. In rev-vdW-DF2 it had the lowest surface energy of 23 endings of 9 low-index faces that aren't polar, each in its smallest cell, at chemical potentials midway between those of the film's equilibria with its two neighbouring solids.", "dft": "Plane-wave PAW DFT in our DFT code. Each adsorbed fragment and each step was calculated alone on a slab about 11 to 14 Å wide. Learned potentials proposed poses and paths, and rev-vdW-DF2 gave the structures and the adsorbates' harmonic vibrations. r²SCAN+rVV10, optB88-vdW and RPBE are single points on those. optB88-vdW is close kin to rev-vdW-DF2, so their agreement shows little. RPBE has no dispersion, and can leave a molecule unbound on those structures, which acts as a false barrier to its landing, so its kinetics means little for bulky precursors.", "network": "The steps were listed by rule: the loss of each ligand, the scissions of small fragments, chosen transfers of H and of ligands, and the ways to volatile products. A step outside that list may be faster. A metal complex or silane that any of our cycles doses is taken only in the pose in which it lands, even where a step makes it on the face. Some have a form that is lower by 0.2 to about 2 eV, so such a step can be far too slow. No step here joins C* to C2*, which can matter. The co-reactant by itself runs on all this cycle's steps, which depend on the precursor's ligands, so its own deposit, and whether growth counts as self-limited, can differ greatly between cycles on one face.", "rates": "Harmonic transition-state theory, on the adsorbates' own modes less a saddle's lowest, with those under 50 cm⁻¹ raised to that, and ideal gases with their full entropy. There's no tunnelling, and equivalent paths count once. Diffusion and a molecule's landing in its adsorbed state are assumed to have no barrier. An atom joins or leaves a solid, with no barrier, as a bare adatom. On a flat face a lone one usually lies well above the solid, so the last ligand may leave more easily at a real step or island. A metal atom can also do so with one of the face's O, as at a kink, and in a further run with one halogen. Either can give etching, which may or may not be real. Where DFT's layers of a compound film's own elements, or of Al or Zn, gather into islands, atoms also pass straight between those and the solids, which can speed etching as well as growth, though a step's values are a lone adatom's. Other atoms first have to leave theirs.", "simulation": "Our own mean-field rate equations, with 15 sites a nm² and nothing fitted to measurements, ran from the clean face for up to 100 cycles. Residues can go on building up for thousands, so even a growth that isn't marked as still changing may later fall, or stop. By-products never return, one with a metal, Si or B but no C or H leaves no faster than its vapour pressure in that functional allows (where it isn't also a reactant, and the calculated solids and 100 Pa of O2 can make it up; RPBE's is often many powers of ten above the others', and can give false etching), and the face keeps its structure. In a cycle, residues stay on top and block the face, and a solid that their chemical potentials favour is only noted. The precursor was also run by itself, on the steps that all its cycles on this face share, and once more with its metal's carbides, nitrides, oxides and phosphides free to grow and one atomic layer of the film within reach. Any carbon of its own can also become graphite, with no barrier, in a third such run, and in no other. In those three its own O, and its N except on a nitride, are crowded as its other fragments are. No other solid has a surface of its own, so the model can miss the growth of an oxide that ends a real window. The cycles ended sooner only where they repeated exactly, or were very slow to integrate. Any others are marked as still changing if their deposit varied by over 5% plus 0.005 atoms a nm² in the last 30, unless they swing. A swing's mean can depend on the time steps. The metal and each calculated compound of the film's two elements can grow, with no barrier to nucleation or to mixing, though a bare metal atom reaches a compound only through its pure solid, and one atomic layer of the earlier film can react in each cycle, or in the whole of a reactant's run by itself. Many windows rest on that depth. Bare foreign adatoms that are under 1e-20 a site name no solid, unless the face also holds islands of them, or bare carbon chains.", "crowding": "A fragment's binding weakens as in DFT's layers of it, or of one with the same two or more atoms other than H, and steeply beyond the densest, which a small cell can make too sharp for a large ligand. Any other, and NH3, is raised by the layer's spreading pressure times its van der Waals footprint, and if it's volatile by at most its binding. Any attraction in DFT's layers is left out, unless single atoms gather into islands. A gas with a calculated vapour pressure counts as volatile above 1e-4 Pa, a sharp switch that can itself start or stop the growth. Only this cycle's own layers lend their curves, so another cycle on this face may crowd the same fragment differently. A molecule that may lie on top of the layer takes almost no room, so one that evaporates slowly can pile up past a layer. A metal complex's saddle is raised as its reactants are, and any other by the mean of its two sides. There are no hydrogen bonds between unlike species, so NH3 and H2O are hindered too much. In 5678 of our rev-vdW-DF2 calculations of a fragment or a saddle in a layer of another, made after this rule was chosen, the mean rise was 0.52 eV, and 0.80 eV by this rule, whose mean error was 0.50 eV (77% of the rises' mean size). 40% of those layers were of O, CO, Cl or F, and 75% on pure metals. A full layer can jam, since a step's products need their whole size in it, which can give a false lack of growth. Growth can be very sensitive to those sizes: making one residue 7% smaller cut one cycle's a hundredfold, and giving fragments that differ only in H their own sizes, in place of one, moved some onsets by over 200 K, in several functionals alike. The model also assumes that H crowds only H, that bare metal atoms crowd only each other, that a co-reactant's own O, N, halogen, Si, B, Al or Zn species crowd only each other (but for O beside a halide or oxide precursor), and that all the rest crowd each other. In DFT's layers those groups do crowd each other. The assumption stands in for a real layer's defects and for reactions on top of it, so the groups' amounts can add up to more than a real face holds. One further run has a single group."}, "checks_against_measurements": ["This model missed our pass mark against published processes (70% of each outcome right, and temperatures within 50 K, better than guessing their median and 75% in order). So did an earlier version, whose cases guided its changes. It ran at its own doses, on flat faces, and is fitted to no case, but wasn't built blind to any. Growth counted, self-limited or not, at any temperature that the paper tried, unless one foreign solid stayed favoured. The figures are rev-vdW-DF2's. Its new cases are too few for a pass. Of 6 processes that grew the metal, it grew it in 3, but all of those are just old cases with one more dose. In 6 that grew an oxide or a nitride, it grew no metal, but nothing else either. For 7 precursors, its temperatures of decomposition were a mean 219 K from the published ones (42% of the absolute temperature; +162 K with its sign), or 120 K (23%; +40 K) if their carbon can become graphite, against 85 K for guessing their median. Many of the published ones are only upper bounds, and one is disputed. On the old cases, which are no test of the changes, it grew the metal in 19 of the 24 that did (RPBE in 4, and rev-vdW-DF2 in 2 if every adsorbate crowds every other), and wrongly in 3 of the 11 that didn't. It was off by 78 K (16%; +58 K) in 18 lowest reported temperatures of growth, against 47 K for guessing, and by 267 K (50%; +255 K) in 8 of decomposition, or 126 K (24%; +37 K) with graphite, against 86 K. Temperatures outside 50 to 650 °C count as those ends, and without graphite 9 of the 15 precursors didn't decompose below 650 °C. Most of the processes that grew the metal burn the ligands of Ru, Rh or Ir, and none confirms the model's growth from a chloride, or of a silicide or an aluminide.", "Against the tabulated enthalpies of 26 whole reactions of 12 precursors (halides, carbonyls and RuO₄), for each molecule of precursor, the mean absolute error was 1.57 eV (47% of the mean size) in rev-vdW-DF2, 1.59 (47%) in r²SCAN+rVV10, 1.94 (57%) in optB88-vdW and 1.76 (52%) in RPBE. Every one was too far uphill in every method, so the methods' spread doesn't show this error. VASP repeated three of them in all but RPBE, and was a further 0.05 to 0.36 eV uphill (2% to 13% of the error). In rev-vdW-DF2, 93 differences between them of over 0.3 eV (5.1 on average) were 15% off, and 95% had the right sign. So rev-vdW-DF2 missed our pass mark (0.5 eV and 15%). For 3 that burn two precursors' ligands, the mean absolute error was 5.53 eV (8.9% of the mean size) in rev-vdW-DF2, 4.46 (7.1%) in r²SCAN+rVV10, 5.67 (9.1%) in optB88-vdW and 4.88 (7.8%) in RPBE. So rev-vdW-DF2 missed our pass mark (the same).", "Against 15 barriers of small molecules on Ru, Rh, Ir and NiAl, derived from measurements (three are those of functionals that match molecular beams, one of them RPBE), the mean absolute error was 0.41 eV (46% of the mean size) in rev-vdW-DF2, 0.50 (55%) in r²SCAN+rVV10, 0.35 (39%) in optB88-vdW and 0.16 (18%) in RPBE. On average rev-vdW-DF2 put the 7 from the gas 0.56 eV (77%) too low, the 5 splittings on the surface 0.29 eV (31%) too low and the 3 recombinations 0.28 eV (22%) too high. In rev-vdW-DF2, 29 differences between them of over 0.2 eV (0.87 on average) were 58% off, and 86% had the right sign. So rev-vdW-DF2 missed our pass mark (0.2 eV and 25%, with differences under 50% off and 85% right in sign). RPBE met it. Trends between faces are barely tested. No measured case had a halogen, a precursor or a large ligand, or was on Mo or a silicide.", "Against 9 binding energies of H, O and small molecules on Ru, Rh and Ir, derived from measurements, the mean absolute error was 0.33 eV (29% of the mean size) in rev-vdW-DF2, 0.49 (43%) in r²SCAN+rVV10, 0.33 (29%) in optB88-vdW and 0.29 (25%) in RPBE. In rev-vdW-DF2, all of them were too strong. RPBE's error is mostly that of NH₃ and two alkanes, which it binds too weakly or not at all. So rev-vdW-DF2 missed our pass mark (0.2 eV and 25%, with differences under 50% off and 85% right in sign). Trends between faces are barely tested. No measured case had a halogen, a precursor or a large ligand, or was on Mo or a compound."], "this_network": {"fragments": 39, "steps": {"with a saddle": 54, "with no saddle on their lowest proposed path": 1, "with an estimated top": 4, "dropped, since a fragment of theirs falls apart by itself": 1}, "layers": 11}, "how_steps_are_given": "All are for the bare face, and count from reactants that lie apart, so crowding changes them. A rate is the constant times each reactant's coverage, and a landing's is for one site at its dose's pressure. The lists of fastest steps rank only scissions, chosen transfers and desorption, and not additions or most other reverse steps, which may be faster.", "cycle": {"simulation": "rev-vdW-DF2's at 200 °C", "outcome": "self-limited growth, off the film's composition", "its last cycle's balance for each Ta atom, to two figures, without traces but with side reactions, which an endless supply of gas can make huge": "1.2 TaCl5(g) + 5.2 Al(CH3)3(g) → Ta(s) + 0.22 TaCl4(g) + 5.2 Al(CH3)2Cl(g) + 0.48 C2H4(g) + 0.17 H2(g) + 3.6 CH3(g) + 0.66 CH4(g)", "doubt": "On a real face they may stay, or react in another way.", "route": "One closed route along that cycle's net flows, for one unit of Ta. Others run beside it, so its net reaction needn't be the balance.", "net": {"reaction": "TaCl5(g) + 5 Al(CH3)3(g) → Ta(s) + 5 Al(CH3)2Cl(g) + 5 CH3(g)", "electronic energy, and free energy at 200, 300 and 400 °C with each gas at 1 bar, in eV": {"rev-vdW-DF2": [6.94, 3.72, 3.14, 2.56], "r²SCAN+rVV10": [6.11, 2.9, 2.31, 1.74], "optB88-vdW": [6.9, 3.68, 3.1, 2.52], "RPBE": [6.33, 3.11, 2.53, 1.95]}, "by_other_methods": {"about": "Enthalpy at 298 K, partly from measurement. The gases and the solid's free atoms are in each method, in Gaussians, with rev-vdW-DF2's vibrations. It has no spin–orbit coupling, whose lowering of a heavy atom would put deposition further downhill. No rate or simulation uses it. Against the tabulated enthalpies of 12 reductions of gaseous halides and oxides by H₂, the mean absolute error was 0.46 eV (20% of the mean size) in ωB97M-V, 0.55 (23%) in ωB97M(2) and 0.35 (15%) in CCSD(T). So ωB97M-V missed our pass mark (0.5 eV and 15%). On the 26 reactions by which the slabs' methods were checked, the mean absolute error was 0.72 eV (21% of the mean size) in ωB97M-V, 0.85 (25%) in ωB97M(2) and 0.32 (9.4%) in CCSD(T). On the 3 that burn ligands, the mean absolute error was 1.68 eV (2.7% of the mean size) in ωB97M-V, 1.68 (2.7%) in ωB97M(2) and 0.32 (2.1%) in CCSD(T) (on the 1 that gave a value). No scored case had Rh or Ir.", "enthalpy_at_25_°C_eV": {"CCSD(T)": 5.8, "ωB97M-V": 5.85, "ωB97M(2)": 6.33}}}, "doses": [{"dose": "TaCl5", "sum": "TaCl5(g) → TaCl4* + Cl*", "steps": [{"step": "TaCl5(g) → TaCl5*", "rev-vdW-DF2": [-2.3, 0.0, 3.6, 3.6, 3.6], "r²SCAN+rVV10": [-2.57, 0.0, 3.6, 3.6, 3.6], "optB88-vdW": [-2.33, 0.0, 3.6, 3.6, 3.6], "RPBE": [-0.93, 0.0, 3.6, 3.6, 3.6]}, {"step": "TaCl5* → TaCl4* + Cl*", "rev-vdW-DF2": [-0.96, 0.28, 9.7, 10.3, 10.6], "r²SCAN+rVV10": [-0.86, 0.36, 8.9, 9.6, 10.1], "optB88-vdW": [-0.94, 0.3, 9.6, 10.1, 10.5], "RPBE": [-0.95, 0.31, 9.5, 10.0, 10.4], "bonds_at_the_saddle": "Ta–Cl 3.08 Å", "log10_prefactor": 12.8}]}, {"dose": "Al(CH3)3", "sum": "5 Al(CH3)3(g) + TaCl4* + Cl* → Ta(s) + 5 Al(CH3)2Cl(g) + 5 CH3(g)", "steps": [{"step": "Al(CH3)3(g) → Al(CH3)3*", "times": "5", "rev-vdW-DF2": [-1.18, 0.0, 5.0, 4.9, 4.9], "r²SCAN+rVV10": [-1.39, 0.0, 5.0, 4.9, 4.9], "optB88-vdW": [-1.12, 0.0, 5.0, 4.9, 4.9], "RPBE": [-0.26, 0.0, 1.8, 1.5, 1.3]}, {"step": "TaCl4* → TaCl3* + Cl*", "rev-vdW-DF2": [0.11, 0.53, 7.5, 8.5, 9.2], "r²SCAN+rVV10": [0.26, 0.66, 6.2, 7.4, 8.2], "optB88-vdW": [0.09, 7.6, 8.6, 9.2], "RPBE": [-0.04, 0.47, 8.2, 9.1, 9.7], "bonds_at_the_saddle": "Ta–Cl 3.36 Å", "log10_prefactor": 13.2}, {"step": "TaCl3* → TaCl2* + Cl*", "rev-vdW-DF2": [0.03, 0.36, 9.0, 9.6, 10.1], "r²SCAN+rVV10": [0.09, 0.41, 8.5, 9.2, 9.8], "optB88-vdW": [0.01, 0.34, 9.2, 9.8, 10.3], "RPBE": [-0.15, 0.27, 9.9, 10.4, 10.8], "bonds_at_the_saddle": "Ta–Cl 3.59 Å", "log10_prefactor": 12.8}, {"step": "TaCl2* → TaCl* + Cl*", "rev-vdW-DF2": [0.41, 0.68, 5.2, 6.4, 7.3], "r²SCAN+rVV10": [0.37, 0.75, 4.4, 5.8, 6.8], "optB88-vdW": [0.38, 0.64, 5.5, 6.7, 7.5], "RPBE": [0.24, 0.65, 5.5, 6.7, 7.5], "bonds_at_the_saddle": "Ta–Cl 3.67 Å", "log10_prefactor": 12.4}, {"step": "TaCl* → Ta* + Cl*", "rev-vdW-DF2": [0.77, 0.92, 2.5, 4.3, 5.5], "r²SCAN+rVV10": [1.04, 1.19, -0.3, 1.9, 3.5], "optB88-vdW": [0.77, 0.91, 2.7, 4.4, 5.6], "RPBE": [0.9, 1.05, 1.2, 3.1, 4.5], "bonds_at_the_saddle": "Ta–Cl 4.01 Å", "log10_prefactor": 12.4}, {"step": "Al(CH3)3* + Cl* → Al(CH3)3Cl*", "times": "5", "note": "Its top isn't a converged saddle, but is held where a learned potential's was.", "rev-vdW-DF2": [0.39, 0.74, 6.9, 8.3, 9.3], "r²SCAN+rVV10": [0.55, 0.95, 4.7, 6.4, 7.7], "optB88-vdW": [0.23, 0.59, 8.5, 9.6, 10.4], "RPBE": [0.15, 0.4, 10.5, 11.3, 11.8], "log10_prefactor": 14.8}, {"step": "Al(CH3)3Cl* → Al(CH3)2Cl* + CH3*", "times": "5", "rev-vdW-DF2": [-0.64, 0.36, 9.1, 9.8, 10.3], "r²SCAN+rVV10": [-0.75, 0.4, 8.7, 9.4, 10.0], "optB88-vdW": [0.36, 9.1, 9.8, 10.2], "RPBE": [-0.45, 0.33, 9.4, 10.1, 10.5], "bonds_at_the_saddle": "Al–C 3.38 Å", "log10_prefactor": 12.9}, {"step": "Al(CH3)2Cl* → Al(CH3)2Cl(g)", "times": "5", "rev-vdW-DF2": [1.51, 1.51, 2.6, 5.2, 7.1], "r²SCAN+rVV10": [1.69, 1.69, 0.7, 3.7, 5.7], "optB88-vdW": [1.48, 1.48, 3.0, 5.6, 7.3], "RPBE": [0.62, 0.62, 12.1, 13.1, 13.1], "log10_prefactor": 18.6}, {"step": "CH3* → CH3(g)", "times": "5", "rev-vdW-DF2": [2.13, 2.13, -6.2, -2.5, 0.1], "r²SCAN+rVV10": [1.94, 1.94, -4.2, -0.8, 1.5], "optB88-vdW": [2.14, 2.14, -6.3, -2.6, 0.0], "RPBE": [1.8, 1.8, -2.7, 0.4, 2.6], "log10_prefactor": 16.2}, {"step": "Ta* → Ta(s)", "reaction_energy_eV": {"rev-vdW-DF2": -2.2, "r²SCAN+rVV10": -2.41, "optB88-vdW": -2.14, "RPBE": -2.03}}]}]}, "competing_reactions": {"fastest_steps_of_each_reactant_and_ligand": {"TaCl5*": [{"step": "TaCl5* + Al(CH3)2* → TaCl4* + Al(CH3)2Cl*", "rev-vdW-DF2": [-1.38, 0.02, 12.1, 12.1, 12.1], "r²SCAN+rVV10": [-1.41, 0.19, 10.2, 10.6, 10.8], "optB88-vdW": [-1.34, 0.01, 12.1, 12.1, 12.2], "RPBE": [-1.26, 0.29, 9.1, 9.7, 10.1], "bonds_at_the_saddle": "Ta–Cl 3.09 Å, Al–Cl 2.97 Å", "log10_prefactor": 12.2}, {"step": "TaCl5* → TaCl4* + Cl*", "values": "as above"}, {"step": "TaCl5* + Al(CH3)3* → Al(CH3)3Cl* + TaCl4*", "note": "In DFT further bonds parted beyond its top.", "rev-vdW-DF2": [-0.57, 6.1, 7.1, 7.8], "r²SCAN+rVV10": [-0.31, 0.63, 5.0, 6.1, 7.0], "optB88-vdW": [-0.7, 0.51, 6.1, 7.1, 7.8], "RPBE": [-0.8, 0.79, 3.2, 4.7, 5.7], "bonds_at_the_saddle": "Ta–Cl 3.25 Å, Al–Cl 3.15 Å", "log10_prefactor": 11.7}, {"step": "TaCl5* → TaCl5(g)", "rev-vdW-DF2": [2.3, 2.3, -6.3, -2.2, 0.6], "r²SCAN+rVV10": [2.57, 2.57, -9.1, -4.5, -1.4], "optB88-vdW": [2.33, 2.33, -6.6, -2.5, 0.4], "RPBE": [0.93, 0.93, 8.4, 9.9, 10.9], "log10_prefactor": 18.0}], "Al(CH3)3*": [{"step": "Al(CH3)3* → Al(CH3)2* + CH3*", "rev-vdW-DF2": [0.18, 0.31, 9.4, 10.0, 10.4], "r²SCAN+rVV10": [0.34, 0.38, 8.7, 9.4, 9.8], "optB88-vdW": [0.12, 0.29, 9.6, 10.2, 10.5], "RPBE": [0.01, 0.27, 9.8, 10.3, 10.7], "bonds_at_the_saddle": "Al–C 3.39 Å", "log10_prefactor": 12.7}, {"step": "Al(CH3)3* → Al(CH3)3(g)", "rev-vdW-DF2": [1.18, 1.18, 6.5, 8.5, 9.9], "r²SCAN+rVV10": [1.39, 1.39, 4.2, 6.6, 8.3], "optB88-vdW": [1.12, 1.12, 7.0, 9.0, 10.3], "RPBE": [0.26, 0.26, 13.0, 13.1, 13.1], "log10_prefactor": 18.8}, {"step": "TaCl5* + Al(CH3)3* → Al(CH3)3Cl* + TaCl4*", "values": "as above"}], "CH3*": [{"step": "CH3* → CH2* + H*", "rev-vdW-DF2": [0.58, 1.52, -2.6, 0.0, 1.8], "r²SCAN+rVV10": [0.62, 1.48, -2.1, 0.3, 2.1], "optB88-vdW": [0.56, 1.65, -4.0, -1.2, 0.8], "RPBE": [0.72, 1.81, -5.6, -2.6, -0.4], "bonds_at_the_saddle": "C–H 1.67 Å", "log10_prefactor": 13.3}, {"step": "CH3* → CH3(g)", "values": "as above"}]}, "the_precursor_alone": {"gases_given_off_less_taken_up_per_nm2": {"TaCl5(g)": -26, "TaCl4(g)": 22, "AlCl3(g)": 11, "AlCl(g)": 0.0082}, "left_on_each_nm2": {"Cl*": 9.3}, "one_of_its_routes": "TaCl5(g) → TaCl4(g) + Cl*", "steps": [{"step": "TaCl5(g) → TaCl5*", "values": "as above"}, {"step": "TaCl5* → TaCl4* + Cl*", "values": "as above"}, {"step": "TaCl4* → TaCl4(g)", "rev-vdW-DF2": [3.34, 3.34, -16.5, -10.5, -6.3], "r²SCAN+rVV10": [3.39, 3.39, -17.1, -11.0, -6.7], "optB88-vdW": [3.31, 3.31, -16.2, -10.2, -6.1], "RPBE": [1.9, 1.9, -1.2, 2.1, 4.4], "log10_prefactor": 18.8}]}, "by_thermodynamics": {"TaCl5": {"reaction": "13/15 Al3Ta(s) + TaCl5(g) → 5/3 AlCl3(s) + 14/15 Ta2Al(s)", "electronic energy, and free energy at 200, 300 and 400 °C with each gas at 1 bar, in eV": {"rev-vdW-DF2": [-2.71, -1.59, -1.38, -1.16], "r²SCAN+rVV10": [-2.96, -1.84, -1.63, -1.41], "optB88-vdW": [-3.05, -1.94, -1.72, -1.5], "RPBE": [-0.86, 0.26, 0.47, 0.69]}}, "Al(CH3)3": {"reaction": "9/13 Al3Ta(s) + Al(CH3)3(g) → 10/13 Al4C3(s) + 9/13 TaC(s) + 9/2 H2(g)", "electronic energy, and free energy at 200, 300 and 400 °C with each gas at 1 bar, in eV": {"rev-vdW-DF2": [-0.05, -2.27, -2.56, -2.87], "r²SCAN+rVV10": [0.1, -2.12, -2.41, -2.71], "optB88-vdW": [-0.29, -2.51, -2.8, -3.1], "RPBE": [1.38, -0.84, -1.13, -1.44]}}}, "decomposition_in_the_gas": {"method": "Single points in Gaussian bases in our DFT code, on PBE0-D3(BJ) structures, for the single steps that a search with the learned potential OrbMol-v2 found likeliest. Saddles have transition-state theory's rates, and bonds that break without one a ceiling, from rejoining at every collision. Surfaces, chains and routes of several steps aren't counted, and can be far faster. Against 5 measured rates of silanes' and aluminium alkyls' eliminations at high pressure, the rates were off by a mean factor of 18.1 in ωB97M-V, 19.8 in PBE0-D3(BJ) and 86.0 in r²SCAN-D4. So ωB97M-V missed our pass mark (tenfold, with differences under 50% off and 85% right in sign). No transition metal's rate was checked, nor the slowing at low pressure. These rates aren't in the simulation.", "TaCl5": {"fastest_at_400_°C": "TaCl5 → TaCl4 + Cl", "log10 of a ceiling on the calculated channels' forward rate per second at 200, 300 and 400 °C": {"ωB97M-V": [-20.1, -13.6, -9.1], "PBE0-D3(BJ)": [-21.3, -14.6, -9.9], "r²SCAN-D4": [-22.6, -15.7, -10.8], "ωB97M(2)": [-21.2, -14.5, -9.9], "CCSD(T)": [-20.7, -14.1, -9.5]}}, "Al(CH3)3": {"fastest_at_400_°C": "Al(CH3)3 → Al(CH3)2 + CH3", "log10 of a ceiling on the calculated channels' forward rate per second at 200, 300 and 400 °C": {"ωB97M-V": [-21.6, -14.8, -9.9], "PBE0-D3(BJ)": [-18.9, -12.6, -8.1], "r²SCAN-D4": [-17.6, -11.4, -7.1], "ωB97M(2)": [-21.1, -14.3, -9.6], "CCSD(T)": [-20.3, -13.7, -9.0]}}}}, "simulated_growth": {"about": "Simulated every 25 °C. Growth is the metal's atoms a nm² in the last cycle, and counts from 0.15. That deposit may then still be changing, by tenfold or more. What one reactant deposits otherwise is named at about that share, and etching is a net loss of the metal. Such rates assume an endless supply of gas. Self-limited growth needn't be saturated, since the cycle may clear the residues that stop a reactant by itself. A window is where growth is self-limited, the metal's share of the deposit is within 9 at.% of the film's, the precursor doesn't go on depositing with its residues, and no foreign solid is named. One is named only if it's favoured at the end of every dose (in unlimited growth, of the precursor's), among the elements and the incomplete set of compounds, nearly all binary, that were calculated. The face also has to hold over one atom a nm² of each of its foreign elements, even if only in whole ligands, so a solid may be favoured within a window too. Of several, the one that gains most for each of its atoms is named, though another may be more stable. Where the cycles swing, and no solid passes that test in all of them, one that passes it in over half of them is named. The precursor's part of a deposit is its metal, and that co-reactant's is all the rest. A rise from one length to the next is steep if each usual dose's length adds over 0.15 atoms a nm², and over a quarter of the usual growth. Growth doesn't count as self-limited where that part passes 45 atoms a nm² (80 for the precursor on a metal, with a co-reactant of Si or B, or with one of Al or Zn where the precursor alone deposits under 0.15) with or after a steep rise, even if it then levels off. Where the hundredfold dose gave under 45, but over 13.5 and over 22.5 times the usual growth, a dose 1,000 times as long was run too, which counts only if its own rise is steep. All those runs start from the clean face, which a longer dose can poison sooner, so a rise can be missed. All four functionals put every checked deposition from a halide, a carbonyl or RuO4 too far uphill, by about half of its enthalpy's mean size, so a lack of growth, or etching, may be false even where they agree.", "doubt": "That rate is an upper bound, and the pressure can be several powers of ten off, so any etching, onset or end of growth there is unsure. Near or below the simulated amounts of Cl*, DFT's layers rebuild the face or react, so their saturation is unsure, and a real face may go on reacting.", "rev-vdW-DF2": {"Ta in a cycle": [0.053, 1.0, 1.7, 1.5, 1.0, 9.0, 14], "Al in a cycle": [0, 0, 0, 0.28, 2.1, 27, 110], "Ta from the precursor alone": [0, 0, 0, 0, 0, 0, 0], "atoms from Al(CH3)3 alone, in one dose after a long exposure of the clean face": [0, 0, 0, 0.3, 2.9, 19, 100], "atoms a nm² in a cycle with longer doses of Al(CH3)3": {"250 °C": {"times as long": [1, 10, 100], "Ta": [1.5, 1.6, 5.2], "Al": [0.28, 3.1, 23]}}, "earlier_cycles_that_did_grow_where_the_last_doesn't,_if_ten_or_more": {"75 °C": 19, "100 °C": 22}, "at_100_°C_where_the_cycles_give_no_growth": {"left_on_each_nm2": {"TaCl2*": 3.5, "CH3*": 0.22}, "most_limiting_step": "Al(CH3)2Cl* → Al(CH3)2Cl(g), in the dose and purge of Al(CH3)3. Its barrier on the bare face is 1.51 eV. Made ten times faster both ways, it raises the growth a few cycles later from 0.053 to 0.13, the most of 6 tried that pile up no residue."}}, "r²SCAN+rVV10": {"°C": [100, 150, 200, 250, 300, 350, 400], "Ta in a cycle": [0.019, 0.094, 1.5, 0.44, 0, 1.4, 4.3], "Al in a cycle": [-0.034, 0, 0.0058, 0.22, 0, 7.5, 120], "Ta from the precursor alone": [0, 0, 0, 0, 0, 0, 0], "atoms from Al(CH3)3 alone, in one dose after a long exposure of the clean face": [0, 0, 0, 0.21, 2.5, 21, 130], "still_changing_in_the_last_cycle": "150 °C", "where_the_film_loses_almost_only_Al,_which_can't_last": "75 °C", "at_150_°C_where_the_cycles_give_no_growth": {"left_on_each_nm2": {"CH3*": 2.1, "TaCl2*": 1.7, "H*": 0.6, "CH2*": 0.55}, "most_limiting_step": "TaCl* → Ta* + Cl*, in the dose and purge of Al(CH3)3. Its barrier on the bare face is 1.19 eV. Made ten times faster both ways, it raises the growth a few cycles later from 0.094 to 0.45, the most of 11 tried that pile up no residue. It makes a bare adatom, which real growth may not need."}}, "optB88-vdW": {"°C": [100, 150, 200, 250, 300, 350, 400], "Ta in a cycle": [0.11, 1.5, 1.6, 0.57, 0.026, 2.1, 10], "Al in a cycle": [0, 0, 0, 0, 0.0058, 3.0, 31], "Ta from the precursor alone": [0, 0.0076, 0, 0, 0, 0, 0], "atoms from Al(CH3)3 alone, in one dose after a long exposure of the clean face": [0, 0, 0, 0, 0.28, 2.5, 17], "still_changing_in_the_last_cycle": "50 to 75 °C", "earlier_cycles_that_did_grow_where_the_last_doesn't,_if_ten_or_more": {"100 °C": 13}, "at_100_°C_where_the_cycles_give_no_growth": {"left_on_each_nm2": {"TaCl2*": 3.1, "CH3*": 0.68, "TaCl3*": 0.088}, "most_limiting_step": "TaCl* → Ta* + Cl*, in the dose and purge of Al(CH3)3. Its barrier on the bare face is 0.91 eV. Made ten times faster both ways, it raises the growth a few cycles later from 0.11 to 0.23, the most of 7 tried that pile up no residue. It makes a bare adatom, which real growth may not need."}}, "RPBE": {"°C": [100, 150, 200, 250, 300, 350, 400], "Ta in a cycle": [0, 0, 0, 0, 0.59, 2.9, 4.0], "Al in a cycle": [0, 0, 0, 0, 0.22, 1.9, 2.8], "Ta from the precursor alone": [0, 0, 0, 0, 0, 0, -0.037], "atoms from Al(CH3)3 alone, in one dose after a long exposure of the clean face": [0, 0, 0, 0, 0.27, 3.0, 10], "earlier_cycles_that_did_grow_where_the_last_doesn't,_if_ten_or_more": {"100 °C": 20}, "where_the_layer_swings_from_cycle_to_cycle_so_that_the_last_ones'_mean_is_given": "575 to 600 °C", "at_275_°C_where_the_cycles_give_no_growth": {"left_on_each_nm2": {}, "most_limiting_step": "CH3* → CH3(g), in the dose and purge of Al(CH3)3. Its barrier on the bare face is 1.80 eV. Made ten times faster both ways, it raises the growth a few cycles later from 0.013 to 0.45, the most of 29 tried that pile up no residue."}}, "rev-vdW-DF2, if every adsorbate crowds every other": {"50 to 175 °C": "no growth of Al3Ta", "200 to 250 °C": "self-limited growth, off the film's composition", "275 °C": "self-limited growth, off the film's composition; a dose converts or removes nearly all of the main solid within reach, so the amounts may depend on that assumed depth", "300 °C": "no growth of Al3Ta; a dose converts or removes nearly all of the main solid within reach, so the amounts may depend on that assumed depth; the co-reactant by itself, from the clean face, goes on depositing its own metal", "325 to 550 °C": "no growth of Al3Ta; the co-reactant by itself, from the clean face, goes on depositing its own metal", "575 °C": "etching; the co-reactant by itself, from the clean face, goes on depositing its own metal", "600 to 650 °C": "the cycles deposit an excess of the co-reactant's metal, off the film's composition; a dose converts or removes nearly all of the main solid within reach, so the amounts may depend on that assumed depth; the co-reactant by itself, from the clean face, goes on depositing its own metal"}, "rev-vdW-DF2, if a metal atom can join or leave the film with one halogen, as at a kink": {"50 °C": "no growth of Al3Ta", "75 °C": "no growth of Al3Ta, with solid TaC favoured", "100 to 175 °C": "self-limited growth, off the film's composition, with solid TaC favoured", "200 to 225 °C": "self-limited growth, off the film's composition", "250 °C": "growth, off the film's composition; the deposit rises steeply with a longer dose of Al(CH3)3, to several layers", "275 °C": "growth, off the film's composition; a dose converts or removes nearly all of the main solid within reach, so the amounts may depend on that assumed depth; the deposit rises steeply with a longer dose of Al(CH3)3, to several layers", "300 °C": "growth, off the film's composition; a dose converts or removes nearly all of the main solid within reach, so the amounts may depend on that assumed depth; the co-reactant by itself, from the clean face, goes on depositing its own metal", "325 to 375 °C": "growth; a dose converts or removes nearly all of the main solid within reach, so the amounts may depend on that assumed depth; the co-reactant by itself, from the clean face, goes on depositing its own metal", "400 °C": "the cycles deposit an excess of the co-reactant's metal, off the film's composition; a dose converts or removes nearly all of the main solid within reach, so the amounts may depend on that assumed depth; the co-reactant by itself, from the clean face, goes on depositing its own metal", "425 to 650 °C": "the cycles deposit an excess of the co-reactant's metal; a dose converts or removes nearly all of the main solid within reach, so the amounts may depend on that assumed depth; the co-reactant by itself, from the clean face, goes on depositing its own metal"}}, "one_simulated_cycle": {"about": "Only the largest amounts are given.", "doses": [{"dose": "TaCl5", "gases_given_off_less_taken_up": {"CH3(g)": 3.5, "TaCl5(g)": -2.1, "TaCl4(g)": 0.36, "CH4(g)": 0.15, "H2(g)": 0.023, "C2H4(g)": 0.015, "C2H2(g)": 0.0091}, "left_after_its_purge": {"Cl*": 2.1, "TaCl4*": 1.8, "H*": 0.12, "CH2*": 0.078}, "change_in_solids": {}}, {"dose": "Al(CH3)3", "gases_given_off_less_taken_up": {"Al(CH3)3(g)": -8.7, "Al(CH3)2Cl(g)": 8.7, "CH3(g)": 2.5, "CH4(g)": 0.95, "C2H4(g)": 0.79, "H2(g)": 0.26, "TaCl5(g)": 0.11}, "left_after_its_purge": {"CH3*": 3.6, "H*": 0.28, "CH2*": 0.11}, "change_in_solids": {"Ta(s)": 1.7}}]}, "simulated_window_up_to_400_°C": {"rev-vdW-DF2": "none", "r²SCAN+rVV10": "none", "optB88-vdW": "none", "RPBE": "none", "agreement": "No functional has one.", "rev-vdW-DF2, if every adsorbate crowds every other": "none", "rev-vdW-DF2, if a metal atom can join or leave the film with one halogen, as at a kink": "none", "self-limited growth, without the window's other conditions": {"rev-vdW-DF2": "125 to 250 °C", "r²SCAN+rVV10": "175 to 225 °C", "optB88-vdW": "125 to 250 °C", "RPBE": "none"}}}